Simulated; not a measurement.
{"formula": "Sc6FeP2", "space_group": "Pmc2_1", "property": "electric field gradients and quadrupole couplings", "method": {"name": "r²SCAN", "program": "dft", "known_error": "In our tests on 74 crystals, none a known magnet or with a U, 83 quadrupole couplings lay typically 10% from the measured ones, but small ones can be far off, and in four salts with nearly degenerate d orbitals Fe's Mössbauer splittings were mostly 1.6 to 3 times too large."}, "notes": ["The gradients are for atoms at rest. Vzz is the tensor's principal value of largest size. A coupling is the size of eQVzz/h, for the isotope's tabulated quadrupole moment Q (Stone, IAEA, INDC(NDS)-0833, 2021). A site's number counts its element's sites in the structure's order.", "The gradients are those of the magnetic state, whose order, uneven filling of the orbitals or slight distortion can give a site a gradient or an asymmetry that the structure's symmetry forbids. Where it makes a site's atoms differ, the largest is given. An NQR line leaves out the hyperfine field of that order, which would split it.", "The remaining notes are on the crystal's structure and ground state.", "r²SCAN puts the magnetic metals Cr, Fe and Co too low in energy beside many of their compounds, so one that has been made can seem unstable, most of all where that element is among its competing phases.", "r²SCAN can give a metal moments that are too large, or that the real one lacks, and can choose the wrong order."], "caution": "Some of these results are doubtful; see the notes after them.", "values": {"sites": {"Sc1": {"Vzz_1e21_V_per_m2": -1.9, "asymmetry": 0.14, "Vzz_axis": "towards a neighbouring Fe", "isotope": "45Sc", "quadrupole_coupling_size_MHz": 10.1, "highest_NQR_line_MHz": 2.16}, "Sc2": {"Vzz_1e21_V_per_m2": -2.01, "asymmetry": 0.11, "Vzz_axis": "along c (towards a neighbouring Fe)", "isotope": "45Sc", "quadrupole_coupling_size_MHz": 10.7, "highest_NQR_line_MHz": 2.29}, "Sc3": {"Vzz_1e21_V_per_m2": -2.82, "asymmetry": 0.37, "Vzz_axis": "towards a neighbouring Fe", "isotope": "45Sc", "quadrupole_coupling_size_MHz": 15.0, "highest_NQR_line_MHz": 3.17}, "Sc4": {"Vzz_1e21_V_per_m2": 1.33, "asymmetry": 0.18, "Vzz_axis": "at 89° to its shortest bond (to Fe)", "isotope": "45Sc", "quadrupole_coupling_size_MHz": 7.05, "highest_NQR_line_MHz": 1.51}, "Sc5": {"Vzz_1e21_V_per_m2": 1.7, "asymmetry": 0.01, "Vzz_axis": "at 83° to its shortest bond (to Fe)", "isotope": "45Sc", "quadrupole_coupling_size_MHz": 9.04, "highest_NQR_line_MHz": 1.94}, "Sc6": {"Vzz_1e21_V_per_m2": 1.57, "asymmetry": 0.17, "Vzz_axis": "at 82° to its shortest bond (to Fe)", "isotope": "45Sc", "quadrupole_coupling_size_MHz": 8.38, "highest_NQR_line_MHz": 1.79}, "Fe": {"Vzz_1e21_V_per_m2": 2.07, "asymmetry": 0.46}, "P1": {"Vzz_1e21_V_per_m2": 0.31, "asymmetry": 0.83}, "P2": {"Vzz_1e21_V_per_m2": 0.32, "asymmetry": 0.7}}}, "structure": {"cell": {"a": 3.865, "b": 12.363, "c": 7.185}, "sites": [["Sc", "2a", 0, 0.0407, 0], ["Sc", "2a", 0, 0.2503, 0.37], ["Sc", "2a", 0, 0.4557, 0.9904], ["Sc", "2b", 0.5, 0.1281, 0.6673], ["Sc", "2b", 0.5, 0.2473, 0.0368], ["Sc", "2b", 0.5, 0.3739, 0.6578], ["Fe", "2a", 0, 0.2593, 0.7962], ["P", "2b", 0.5, 0.0824, 0.2919], ["P", "2b", 0.5, 0.4165, 0.2839]], "relaxed_in": "r²SCAN", "starting_structure": "a calculated one from the Alexandria database"}, "ground_state": {"method": "r²SCAN", "program": "dft", "energy_above_hull_meV_per_atom": 57, "magnetic_order": "ferrimagnetic"}, "notes_on_the_results": {"notes": ["At Fe, P1 and P2, a coarser mesh of k-points may change the gradient by up to a quarter, or by 0.04 × 10²¹ V/m² where it is small.", "Where the asymmetry is near 1, Vzz's sign and axis say little.", "The remaining notes are on the crystal's structure and ground state.", "The crystal's relaxation began in space group P-62m with 9 atoms in the primitive cell, and didn't keep that symmetry."]}, "run_times": {"this_property": ["r²SCAN single point with electric field gradients, 2 runs (36 atoms, spin-polarised): 4.9 min (72 k-points) and 6.5 min (168 k-points) on 16 vCPUs (AMD EPYC)."]}}